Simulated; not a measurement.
{"subject": "A step of wet etching: the Zr–O bond of Zr(OH)₃–OZr(OH)₃, attacked in water by HF₂⁻, with 3 further water molecules", "context": "The cluster is a free molecule that stands for one site of ZrO₂, with no lattice to hold it. A metal starts with at most four neighbours here, fewer than it has in many solids, and so may react far more easily than its film. Its levels include its uptake of water, which is taken to be fast, so they aren't like for like with a nonmetal's. It can take up only the case's own few waters, which it shares with any second metal, so it may still have too few. The etchant is met in buffered and dilute HF. Clusters and etchants are crossed systematically, so this needn't be a workable etch, and one step's rate isn't a film's etch rate.", "cluster_smiles": "[OH][Zr]([OH])([OH])[O:2][Zr:1]([OH])([OH])[OH]", "etchant_smiles": "[F-:3].F", "numbered_atoms": "1 is the centre, 2 leaves it, and 3 or an atom like it attacks. Protons on N, O, S and halogens are free to move, so the names are of the starting forms.", "total_charge": -1, "method": {"search": "A learned potential (OrbMol-v2), with a correction for the solvent that we fitted to DFT, searched at random for the complexes, intermediates and saddles, with protons passing directly or by way of the other molecules. It kept only paths on which the named etchant breaks the named bond, though a water may bind the centre too, and which leave the cluster's other bonds whole. So an attack by another of the molecules, on another bond or on a capping group may be faster. It also left out structures with a further bridge to a metal, which can be much lower. Most of that search ran on a quicker network that we taught to copy the potential, which then refined the lowest. A second search tried more of the waters on each metal, and other ways of sharing them and their protons, at the minima and saddles of the likelier paths, and a third did so again at those that then seemed to decide the barrier. DFT converged those that seemed clearly lower, and ωB97M-V chose among them. B3LYP-D4 binds each of a metal's ligands about 10 kJ/mol more weakly than ωB97M-V. That, and its liking for H₃O⁺, were then allowed for in choosing those forms, the paths and the side wells. All structures are closed shells, so no path by way of radicals, or of the solid's own electrons and holes, was searched.", "structures_and_vibrations": "B3LYP-D4 in PySCF, in a C-PCM continuum of water with SMD's radii (but at least 2 Å for metals), then converged the lowest candidates, followed each saddle downhill to both its ends by relaxations in short steps, and gave the vibrations, by differences of its forces. Its basis is def2-SVP on H to F, and def2-TZVP on heavier atoms without the main groups' f functions, with diffuse functions on N, chalcogens and halogens. Every structure, vibration and energy here is from DFT or beyond. ", "energies": "Final energies are single points by PySCF, in the def2-TZVPD basis with density fitting, in SMD's continuum of water at 25 °C, with SMD18's radii for Br and I and at least 2 Å for each metal. Elements past Kr have def2's scalar-relativistic core potentials, and there is no other relativity, no spin–orbit coupling and no counterpoise correction. The second continuum is C-PCM, with 1.2 times the van der Waals radii (1.32 Å for H, and at least 2.4 Å for metals) and no surface tensions. The values in a vacuum are on the same structures. There most ions with two or more negative charges don't bind their last electrons, which only the basis holds in. CCSD(T) is a composite estimate of its basis limit in a vacuum, with ωB97M-V's solvation energy added: Hartree–Fock in quadruple zeta, MP2's correlation extrapolated from triple and quadruple zeta (both by PySCF), and Psi4's DLPNO-CCSD(T) less its local MP2 in triple zeta, with its normal cut-offs, but for a tight one on pairs and looser ones on triples. The bases are jun-cc-pV(n+d)Z for H, B to F and Al to Cl, cc-pwCVnZ for the d block, and aug-cc-pwCVnZ less its highest diffuse shell for the heavier p block, with core potentials from Cu on. The d block's outer cores and the heavier p block's d shells are correlated, and other cores are frozen. On 14 small reactions of ours, the local approximation was 0.014 eV (0.6% of their mean size) from canonical CCSD(T) on average, and at most 0.04 eV (3%), and bound every complex a little too weakly.", "charges_and_bond_orders": "Charges, Wiberg's bond orders (both in intrinsic atomic orbitals) and frontier levels are ωB97M-V's in SMD. Atoms are numbered by their lines in that point's own structure, and angles are in degrees.", "free_energies": "A free energy adds to each method's energy the zero-point and thermal terms of a rigid rotor and harmonic oscillator, with Grimme's free-rotor entropy for soft modes, at 1 mol/L. Each state is the lowest arrangement that was found for it, with no symmetry number or entropy of conformers, so values are for one bond. Changes of conformer and of hydrogen bonds, the moves of protons away from an intermediate's centre or within the reactants' and products' complexes, and a metal's uptake of water are all taken to be fast.", "barriers_and_rates": "The barrier is the largest rise in free energy along the path, from the separate reactants, their complex, or any intermediate that is reached before that rise's top. B3LYP-D4, with estimated thermal terms, judges which minima off the path are so reached. But where such a minimum seemed deep enough to raise the barrier, and its way in lay within about 30 kJ/mol of that top, ωB97M-V at 25 °C settles it for all methods. Every method's barrier is along the path that is lowest by ωB97M-V, which needn't be its own lowest. Rates are Eyring's, with no tunnelling or recrossing. The continuum is that of pure water at 25 °C at every temperature, which is a rough stand-in for a hot or concentrated bath, and its own entropy is counted in the energy. Bringing molecules together costs a gas's entropy here, so a barrier from the separate reactants probably grows too fast with temperature, by roughly 15 kJ/mol in 100 K, and these rates give no reliable activation energy."}, "known_errors": "These calculations missed their check against measurements, in every method. On 31 measured rates of molecules in water, ωB97M-V's barriers are 13 kJ/mol (17%) off on average, which is over a hundredfold in rate. It orders 49 of 53 clearly different pairs of molecules' rates rightly, but its differences are about as far off as the measured ones are large. Against 19 etch rates of Si, Ge and their compounds, each taken as one site's barrier, it's 27 kJ/mol (30%) off, and orders only 16 of 21 clear pairs rightly, so it doesn't predict selectivities. Its 22 activation energies are 30 kJ/mol (51%) too low on average. No molecule tested an oxidation, fluoride's attack on Si, or any bond of Si or Ge but Si–O, and nothing tested HfO₂, ZrO₂, a low-k film or any III–V compound but AlN. For metals, ωB97M-V's barriers are 15 kJ/mol (29%) too low on average for eight exchanges on dissolved Al and Ga. Against nine etch rates of metals' oxides they are 44 (54%) too low, and order only 8 of 14 clear pairs rightly. In our own tests, three new searches in place of the one, with an earlier and less thorough way of following them up, moved 102 barriers by 4 kJ/mol (6%) on average, 13 of them by over 10, and by at most 26. Converging and vibrating the structures again in a triple-zeta basis on every atom moved 21 smaller cases' barriers by 1.2 kJ/mol (1.4%) on average, and by at most 4. The forces leave out the grid's response. Adding it, on a finer grid, moved 34 structures' free energies by 0.3 kJ/mol on average (0.4% of a typical barrier), and by at most 3.", "separate_reactants": {"about": "The zero of every level is the cluster alone at 1 mol/L, and the etchant together with its waters at 1 mol/L, each in the continuum. Its metal has taken up no more water there, so the other levels include any that it then binds. The etchant's waters are arranged as in a further search, for forms with fewer hydrogen bonds, whose softer vibrations lower the free energy. ", "cluster": {"centre": "Zr6", "centre's_charge": 1.84, "centre's_neighbours": [{"atoms": "Zr6–O5", "group": "O(Zr), which leaves", "length_ang": 1.965, "bond_order": 0.93, "charge": -0.84, "hydrogen_bonds_accepted": 0}, {"atoms": "Zr6–O7", "group": "OH", "length_ang": 2.01, "bond_order": 0.8, "charge": -0.86, "hydrogen_bonds_accepted": 1, "angle_from_the_leaving_atom": 103}, {"atoms": "Zr6–O8", "group": "OH", "length_ang": 1.994, "bond_order": 0.86, "charge": -0.87, "hydrogen_bonds_accepted": 0, "angle_from_the_leaving_atom": 111}, {"atoms": "Zr6–O9", "group": "OH", "length_ang": 1.986, "bond_order": 0.89, "charge": -0.86, "hydrogen_bonds_accepted": 0, "angle_from_the_leaving_atom": 114}], "highest_filled_eV": -10.892, "lowest_empty_eV": 0.507}, "etchant_with_its_waters": {"molecules": "HF₂⁻ + 3 H₂O", "highest_filled_eV": -11.33, "imaginary_modes_counted_as_real_per_cm": ["52i"]}}, "mechanism": "binding first: the metal takes a new group, beside its waters or in place of one, and the bond breaks afterwards", "lowest_path_found": [{"point": "the reactants' complex", "molecules": "Zr₂H₁₃O₁₀⁺ + 2 F⁻", "free_energy_at_25_C_kJ_per_mol": {"ωB97M-V": -48.5, "PBE0-D3(BJ)": -31.6, "r²SCAN-D4": -53.8, "LC-ωPBE-D3(BJ)": -42.6, "ωB97M-V in C-PCM": -88.7}, "energy_without_thermal_terms_by_ωB97M-V_kJ_per_mol": -151.7, "centre": "Zr6", "centre's_charge": 1.76, "centre's_neighbours": [{"atoms": "Zr6–O5", "group": "O(Zr), which leaves", "length_ang": 1.975, "bond_order": 0.89, "charge": -0.83, "hydrogen_bonds_accepted": 0}, {"atoms": "Zr6–O8", "group": "OH", "length_ang": 2.022, "bond_order": 0.81, "charge": -0.89, "hydrogen_bonds_accepted": 0, "angle_from_the_leaving_atom": 126}, {"atoms": "Zr6–O9", "group": "OH", "length_ang": 2.016, "bond_order": 0.83, "charge": -0.88, "hydrogen_bonds_accepted": 0, "angle_from_the_leaving_atom": 100}, {"atoms": "Zr6–O12", "group": "OH₂", "length_ang": 2.319, "bond_order": 0.31, "charge": -0.74, "hydrogen_bonds_accepted": 0, "angle_from_the_leaving_atom": 84}, {"atoms": "Zr6–O14", "group": "OH", "length_ang": 2.053, "bond_order": 0.7, "charge": -0.88, "hydrogen_bonds_accepted": 1, "angle_from_the_leaving_atom": 107}]}, {"point": "saddle 1", "what": "Between the two ends of its descents, Zr6–F10 forms.", "unstable_mode_per_cm": "89i", "that_mode_mostly_changes": ["Zr6–F10"], "free_energy_at_25_C_kJ_per_mol": {"ωB97M-V": -33.6, "PBE0-D3(BJ)": -10.3, "r²SCAN-D4": -37.0, "LC-ωPBE-D3(BJ)": -28.1, "ωB97M-V in C-PCM": -73.0}, "energy_without_thermal_terms_by_ωB97M-V_kJ_per_mol": -135.2, "centre": "Zr6", "centre's_charge": 1.77, "centre's_neighbours": [{"atoms": "Zr6–O5", "group": "OH(Zr), which leaves", "length_ang": 2.11, "bond_order": 0.55, "charge": -0.82, "hydrogen_bonds_accepted": 0}, {"atoms": "Zr6–O3", "group": "OH₂", "length_ang": 2.318, "bond_order": 0.31, "charge": -0.76, "hydrogen_bonds_accepted": 0, "angle_from_the_leaving_atom": 79}, {"atoms": "Zr6–O7", "group": "OH", "length_ang": 1.995, "bond_order": 0.87, "charge": -0.88, "hydrogen_bonds_accepted": 0, "angle_from_the_leaving_atom": 130}, {"atoms": "Zr6–O8", "group": "OH", "length_ang": 2.006, "bond_order": 0.85, "charge": -0.87, "hydrogen_bonds_accepted": 0, "angle_from_the_leaving_atom": 112}, {"atoms": "Zr6–O9", "group": "OH", "length_ang": 1.99, "bond_order": 0.91, "charge": -0.84, "hydrogen_bonds_accepted": 0, "angle_from_the_leaving_atom": 98}, {"atoms": "Zr6–F10", "group": "F", "length_ang": 3.168, "bond_order": 0.06, "charge": -0.71, "hydrogen_bonds_accepted": 2, "angle_from_the_leaving_atom": 71}]}, {"point": "intermediate 1", "what": "an intermediate with the bond whole, and a new group other than water on the metal", "molecules": "Zr₂H₁₃O₁₀F + F⁻", "free_energy_at_25_C_kJ_per_mol": {"ωB97M-V": -108.4, "PBE0-D3(BJ)": -76.6, "r²SCAN-D4": -105.5, "LC-ωPBE-D3(BJ)": -99.1, "ωB97M-V in C-PCM": -159.2}, "energy_without_thermal_terms_by_ωB97M-V_kJ_per_mol": -211.4, "centre": "Zr6", "centre's_charge": 1.76, "centre's_neighbours": [{"atoms": "Zr6–O5", "group": "OH(Zr), which leaves", "length_ang": 2.173, "bond_order": 0.46, "charge": -0.82, "hydrogen_bonds_accepted": 0}, {"atoms": "Zr6–O7", "group": "OH", "length_ang": 2.092, "bond_order": 0.62, "charge": -0.89, "hydrogen_bonds_accepted": 1, "angle_from_the_leaving_atom": 97}, {"atoms": "Zr6–O8", "group": "OH₂", "length_ang": 2.328, "bond_order": 0.3, "charge": -0.74, "hydrogen_bonds_accepted": 0, "angle_from_the_leaving_atom": 78}, {"atoms": "Zr6–O9", "group": "OH", "length_ang": 2.03, "bond_order": 0.81, "charge": -0.88, "hydrogen_bonds_accepted": 0, "angle_from_the_leaving_atom": 164}, {"atoms": "Zr6–F10", "group": "F", "length_ang": 2.04, "bond_order": 0.59, "charge": -0.63, "hydrogen_bonds_accepted": 0, "angle_from_the_leaving_atom": 84}, {"atoms": "Zr6–O14", "group": "OH", "length_ang": 2.037, "bond_order": 0.75, "charge": -0.87, "hydrogen_bonds_accepted": 1, "angle_from_the_leaving_atom": 89}]}, {"point": "saddle 2", "what": "Between the two ends of its descents, Zr6–F11 forms.", "unstable_mode_per_cm": "62i", "that_mode_mostly_changes": ["Zr6–F11"], "free_energy_at_25_C_kJ_per_mol": {"ωB97M-V": -74.8, "PBE0-D3(BJ)": -41.7, "r²SCAN-D4": -74.0, "LC-ωPBE-D3(BJ)": -65.6, "ωB97M-V in C-PCM": -135.8}, "energy_without_thermal_terms_by_ωB97M-V_kJ_per_mol": -174.5, "centre": "Zr6", "centre's_charge": 1.76, "centre's_neighbours": [{"atoms": "Zr6–O5", "group": "OH(Zr), which leaves", "length_ang": 2.21, "bond_order": 0.43, "charge": -0.85, "hydrogen_bonds_accepted": 0}, {"atoms": "Zr6–O7", "group": "OH", "length_ang": 2.081, "bond_order": 0.64, "charge": -0.86, "hydrogen_bonds_accepted": 1, "angle_from_the_leaving_atom": 86}, {"atoms": "Zr6–O8", "group": "OH", "length_ang": 2.065, "bond_order": 0.7, "charge": -0.82, "hydrogen_bonds_accepted": 1, "angle_from_the_leaving_atom": 80}, {"atoms": "Zr6–O9", "group": "OH₂", "length_ang": 2.398, "bond_order": 0.26, "charge": -0.76, "hydrogen_bonds_accepted": 0, "angle_from_the_leaving_atom": 115}, {"atoms": "Zr6–F10", "group": "F", "length_ang": 2.022, "bond_order": 0.63, "charge": -0.61, "hydrogen_bonds_accepted": 0, "angle_from_the_leaving_atom": 163}, {"atoms": "Zr6–F11", "group": "F", "length_ang": 2.814, "bond_order": 0.11, "charge": -0.75, "hydrogen_bonds_accepted": 2, "angle_from_the_leaving_atom": 60}, {"atoms": "Zr6–O13", "group": "OH", "length_ang": 2.024, "bond_order": 0.8, "charge": -0.89, "hydrogen_bonds_accepted": 0, "angle_from_the_leaving_atom": 92}]}, {"point": "intermediate 2", "what": "an intermediate with the bond whole, and a new group other than water on the metal", "molecules": "Zr₂H₁₁O₉F₂⁻ + H₂O", "free_energy_at_25_C_kJ_per_mol": {"ωB97M-V": -145.9, "PBE0-D3(BJ)": -111.9, "r²SCAN-D4": -139.5, "LC-ωPBE-D3(BJ)": -137.8, "ωB97M-V in C-PCM": -201.9}, "energy_without_thermal_terms_by_ωB97M-V_kJ_per_mol": -238.4, "centre": "Zr6", "centre's_charge": 1.77, "centre's_neighbours": [{"atoms": "Zr6–O5", "group": "OH(Zr), which leaves", "length_ang": 2.22, "bond_order": 0.4, "charge": -0.83, "hydrogen_bonds_accepted": 0}, {"atoms": "Zr6–O7", "group": "OH", "length_ang": 2.026, "bond_order": 0.81, "charge": -0.89, "hydrogen_bonds_accepted": 0, "angle_from_the_leaving_atom": 175}, {"atoms": "Zr6–O8", "group": "OH", "length_ang": 2.107, "bond_order": 0.59, "charge": -0.88, "hydrogen_bonds_accepted": 1, "angle_from_the_leaving_atom": 91}, {"atoms": "Zr6–O9", "group": "OH", "length_ang": 2.092, "bond_order": 0.62, "charge": -0.87, "hydrogen_bonds_accepted": 1, "angle_from_the_leaving_atom": 82}, {"atoms": "Zr6–F10", "group": "F", "length_ang": 2.066, "bond_order": 0.53, "charge": -0.62, "hydrogen_bonds_accepted": 1, "angle_from_the_leaving_atom": 85}, {"atoms": "Zr6–F11", "group": "F", "length_ang": 2.038, "bond_order": 0.59, "charge": -0.63, "hydrogen_bonds_accepted": 0, "angle_from_the_leaving_atom": 84}]}, {"point": "saddle 3", "what": "Between the two ends of its descents, Zr6–O13 forms and Zr6–O5 breaks.", "unstable_mode_per_cm": "88i", "that_mode_mostly_changes": ["O5–Zr6"], "free_energy_at_25_C_kJ_per_mol": {"ωB97M-V": -96.6, "PBE0-D3(BJ)": -64.1, "r²SCAN-D4": -96.7, "LC-ωPBE-D3(BJ)": -87.3, "ωB97M-V in C-PCM": -157.2}, "energy_without_thermal_terms_by_ωB97M-V_kJ_per_mol": -190.1, "centre": "Zr6", "centre's_charge": 1.78, "centre's_neighbours": [{"atoms": "Zr6–O5", "group": "OH(Zr), which leaves", "length_ang": 3.011, "bond_order": 0.09, "charge": -0.86, "hydrogen_bonds_accepted": 1}, {"atoms": "Zr6–O7", "group": "OH", "length_ang": 2.051, "bond_order": 0.78, "charge": -0.9, "hydrogen_bonds_accepted": 0, "angle_from_the_leaving_atom": 148}, {"atoms": "Zr6–O8", "group": "OH", "length_ang": 2.101, "bond_order": 0.59, "charge": -0.88, "hydrogen_bonds_accepted": 1, "angle_from_the_leaving_atom": 81}, {"atoms": "Zr6–O9", "group": "OH", "length_ang": 2.097, "bond_order": 0.62, "charge": -0.86, "hydrogen_bonds_accepted": 1, "angle_from_the_leaving_atom": 69}, {"atoms": "Zr6–F10", "group": "F", "length_ang": 2.039, "bond_order": 0.59, "charge": -0.63, "hydrogen_bonds_accepted": 0, "angle_from_the_leaving_atom": 131}, {"atoms": "Zr6–F11", "group": "F", "length_ang": 2.021, "bond_order": 0.61, "charge": -0.62, "hydrogen_bonds_accepted": 0, "angle_from_the_leaving_atom": 75}, {"atoms": "Zr6–O13", "group": "OH₂", "length_ang": 2.386, "bond_order": 0.27, "charge": -0.75, "hydrogen_bonds_accepted": 0, "angle_from_the_leaving_atom": 54}], "other_imaginary_modes_counted_as_real_per_cm": ["38i"]}, {"point": "the products' complex", "molecules": "ZrH₈O₆ + ZrH₅O₄F₂⁻", "free_energy_at_25_C_kJ_per_mol": {"ωB97M-V": -126.8, "PBE0-D3(BJ)": -96.4, "r²SCAN-D4": -126.4, "LC-ωPBE-D3(BJ)": -120.6, "ωB97M-V in C-PCM": -189.6}, "energy_without_thermal_terms_by_ωB97M-V_kJ_per_mol": -214.9, "centre": "Zr6", "centre's_charge": 1.77, "centre's_neighbours": [{"atoms": "Zr6–O5", "group": "OH₂(Zr), which leaves", "length_ang": 4.041, "bond_order": 0, "charge": -0.73, "hydrogen_bonds_accepted": 0}, {"atoms": "Zr6–O7", "group": "OH", "length_ang": 2.022, "bond_order": 0.81, "charge": -0.89, "hydrogen_bonds_accepted": 0}, {"atoms": "Zr6–O8", "group": "OH", "length_ang": 2.1, "bond_order": 0.6, "charge": -0.87, "hydrogen_bonds_accepted": 1}, {"atoms": "Zr6–O9", "group": "OH", "length_ang": 2.098, "bond_order": 0.6, "charge": -0.87, "hydrogen_bonds_accepted": 1}, {"atoms": "Zr6–F10", "group": "F", "length_ang": 2.035, "bond_order": 0.6, "charge": -0.63, "hydrogen_bonds_accepted": 0}, {"atoms": "Zr6–F11", "group": "F", "length_ang": 2.031, "bond_order": 0.59, "charge": -0.63, "hydrogen_bonds_accepted": 0}, {"atoms": "Zr6–O12", "group": "OH₂", "length_ang": 2.268, "bond_order": 0.35, "charge": -0.74, "hydrogen_bonds_accepted": 0}]}], "barrier": {"at_25_C_kJ_per_mol": {"ωB97M-V": 49.3, "PBE0-D3(BJ)": 47.8, "r²SCAN-D4": 42.8, "LC-ωPBE-D3(BJ)": 50.5, "ωB97M-V in C-PCM": 44.7}, "range_over_the_methods_kJ_per_mol": 7.7, "that_range_as_percent_of_ωB97M-V's_barrier": 16, "by_ωB97M-V_it_runs": "from intermediate 2 to saddle 3", "its_parts_by_ωB97M-V_kJ_per_mol": {"energy_in_a_vacuum": 37.6, "the_continuum": 10.7, "zero_point_energy": -0.7, "thermal_enthalpy": -2.2, "minus_T_times_entropy": 4.0}, "the_same_rise_by_the_structures'_B3LYP-D4_kJ_per_mol": 53.1}, "rates": [{"celsius": 25, "barrier_by_ωB97M-V_kJ_per_mol": 49.3, "log10_of_the_rate_per_second_with_1_mol_per_L_of_etchant": {"ωB97M-V": 4.2, "PBE0-D3(BJ)": 4.4, "r²SCAN-D4": 5.3, "LC-ωPBE-D3(BJ)": 3.9, "ωB97M-V in C-PCM": 5.0}}, {"celsius": 80, "barrier_by_ωB97M-V_kJ_per_mol": 50.2, "log10_of_the_rate_per_second_with_1_mol_per_L_of_etchant": {"ωB97M-V": 5.4, "PBE0-D3(BJ)": 5.7, "r²SCAN-D4": 6.4, "LC-ωPBE-D3(BJ)": 5.3, "ωB97M-V in C-PCM": 6.1}}], "another_path": {"mechanism": "binding first: the metal takes a new group, beside its waters or in place of one, and the bond breaks afterwards", "points": ["the reactants' complex", {"point": "saddle 4", "what": "Between the two ends of its descents, Zr6–F10 forms.", "unstable_mode_per_cm": "91i", "that_mode_mostly_changes": ["Zr6–F10"], "free_energy_at_25_C_kJ_per_mol": {"ωB97M-V": -31.2, "PBE0-D3(BJ)": -11.5, "r²SCAN-D4": -38.0, "LC-ωPBE-D3(BJ)": -22.6, "ωB97M-V in C-PCM": -79.9}, "energy_without_thermal_terms_by_ωB97M-V_kJ_per_mol": -139.1, "centre": "Zr6", "centre's_charge": 1.75, "centre's_neighbours": [{"atoms": "Zr6–O5", "group": "O(Zr), which leaves", "length_ang": 1.989, "bond_order": 0.85, "charge": -0.83, "hydrogen_bonds_accepted": 0}, {"atoms": "Zr6–O7", "group": "OH", "length_ang": 1.993, "bond_order": 0.89, "charge": -0.85, "hydrogen_bonds_accepted": 0, "angle_from_the_leaving_atom": 112}, {"atoms": "Zr6–O8", "group": "OH", "length_ang": 2.066, "bond_order": 0.69, "charge": -0.86, "hydrogen_bonds_accepted": 1, "angle_from_the_leaving_atom": 90}, {"atoms": "Zr6–O9", "group": "OH", "length_ang": 2.032, "bond_order": 0.78, "charge": -0.91, "hydrogen_bonds_accepted": 0, "angle_from_the_leaving_atom": 139}, {"atoms": "Zr6–F10", "group": "F", "length_ang": 2.948, "bond_order": 0.07, "charge": -0.7, "hydrogen_bonds_accepted": 2, "angle_from_the_leaving_atom": 76}, {"atoms": "Zr6–O13", "group": "OH₂", "length_ang": 2.351, "bond_order": 0.28, "charge": -0.75, "hydrogen_bonds_accepted": 0, "angle_from_the_leaving_atom": 81}]}, {"point": "intermediate 3", "what": "an intermediate with the bond whole, and a new group other than water on the metal", "molecules": "Zr₂H₁₃O₁₀F + F⁻", "free_energy_at_25_C_kJ_per_mol": {"ωB97M-V": -93.8, "PBE0-D3(BJ)": -66.9, "r²SCAN-D4": -94.3, "LC-ωPBE-D3(BJ)": -85.5, "ωB97M-V in C-PCM": -148.7}, "energy_without_thermal_terms_by_ωB97M-V_kJ_per_mol": -195.0, "centre": "Zr6", "centre's_charge": 1.73, "centre's_neighbours": [{"atoms": "Zr6–O5", "group": "O(Zr), which leaves", "length_ang": 1.944, "bond_order": 1.03, "charge": -0.84, "hydrogen_bonds_accepted": 0}, {"atoms": "Zr6–O7", "group": "OH", "length_ang": 2.089, "bond_order": 0.62, "charge": -0.88, "hydrogen_bonds_accepted": 1, "angle_from_the_leaving_atom": 94}, {"atoms": "Zr6–O8", "group": "OH₂", "length_ang": 2.3, "bond_order": 0.34, "charge": -0.75, "hydrogen_bonds_accepted": 0, "angle_from_the_leaving_atom": 100}, {"atoms": "Zr6–O9", "group": "OH", "length_ang": 2.056, "bond_order": 0.7, "charge": -0.85, "hydrogen_bonds_accepted": 1, "angle_from_the_leaving_atom": 95}, {"atoms": "Zr6–F10", "group": "F", "length_ang": 2.025, "bond_order": 0.61, "charge": -0.62, "hydrogen_bonds_accepted": 0, "angle_from_the_leaving_atom": 99}, {"atoms": "Zr6–O13", "group": "OH₂", "length_ang": 2.385, "bond_order": 0.26, "charge": -0.77, "hydrogen_bonds_accepted": 0, "angle_from_the_leaving_atom": 178}]}, {"point": "saddle 5", "what": "Between the two ends of its descents, Zr6–F10 forms and Zr6–O7 breaks.", "unstable_mode_per_cm": "125i", "that_mode_mostly_changes": ["Zr6–F10", "Zr6–O7"], "free_energy_at_25_C_kJ_per_mol": {"ωB97M-V": -66.8, "PBE0-D3(BJ)": -29.1, "r²SCAN-D4": -64.9, "LC-ωPBE-D3(BJ)": -50.2, "ωB97M-V in C-PCM": -117.1}, "energy_without_thermal_terms_by_ωB97M-V_kJ_per_mol": -175.5, "centre": "Zr6", "centre's_charge": 1.73, "centre's_neighbours": [{"atoms": "Zr6–O5", "group": "O(Zr), which leaves", "length_ang": 2.018, "bond_order": 0.79, "charge": -0.86, "hydrogen_bonds_accepted": 0}, {"atoms": "Zr6–O7", "group": "OH₂", "length_ang": 2.597, "bond_order": 0.19, "charge": -0.77, "hydrogen_bonds_accepted": 0, "angle_from_the_leaving_atom": 83}, {"atoms": "Zr6–O8", "group": "OH", "length_ang": 2.034, "bond_order": 0.8, "charge": -0.89, "hydrogen_bonds_accepted": 0, "angle_from_the_leaving_atom": 101}, {"atoms": "Zr6–O9", "group": "OH₂", "length_ang": 2.434, "bond_order": 0.25, "charge": -0.76, "hydrogen_bonds_accepted": 0, "angle_from_the_leaving_atom": 85}, {"atoms": "Zr6–F10", "group": "F", "length_ang": 2.585, "bond_order": 0.18, "charge": -0.68, "hydrogen_bonds_accepted": 2, "angle_from_the_leaving_atom": 79}, {"atoms": "Zr6–F11", "group": "F", "length_ang": 2.036, "bond_order": 0.58, "charge": -0.63, "hydrogen_bonds_accepted": 0, "angle_from_the_leaving_atom": 155}, {"atoms": "Zr6–O13", "group": "OH", "length_ang": 2.033, "bond_order": 0.8, "charge": -0.89, "hydrogen_bonds_accepted": 0, "angle_from_the_leaving_atom": 100}]}, {"point": "intermediate 4", "what": "an intermediate with the bond whole, and a new group other than water on the metal", "molecules": "Zr₂H₁₁O₉F₂⁻ + H₂O", "free_energy_at_25_C_kJ_per_mol": {"ωB97M-V": -134.1, "PBE0-D3(BJ)": -103.0, "r²SCAN-D4": -131.6, "LC-ωPBE-D3(BJ)": -124.4, "ωB97M-V in C-PCM": -195.1}, "energy_without_thermal_terms_by_ωB97M-V_kJ_per_mol": -235.4, "centre": "Zr6", "centre's_charge": 1.73, "centre's_neighbours": [{"atoms": "Zr6–O5", "group": "O(Zr), which leaves", "length_ang": 1.99, "bond_order": 0.86, "charge": -0.88, "hydrogen_bonds_accepted": 0}, {"atoms": "Zr6–O7", "group": "OH", "length_ang": 2.031, "bond_order": 0.79, "charge": -0.9, "hydrogen_bonds_accepted": 0, "angle_from_the_leaving_atom": 101}, {"atoms": "Zr6–O8", "group": "OH", "length_ang": 2.148, "bond_order": 0.51, "charge": -0.86, "hydrogen_bonds_accepted": 2, "angle_from_the_leaving_atom": 86}, {"atoms": "Zr6–F10", "group": "F", "length_ang": 2.059, "bond_order": 0.55, "charge": -0.65, "hydrogen_bonds_accepted": 0, "angle_from_the_leaving_atom": 162}, {"atoms": "Zr6–F11", "group": "F", "length_ang": 2.04, "bond_order": 0.59, "charge": -0.63, "hydrogen_bonds_accepted": 0, "angle_from_the_leaving_atom": 96}, {"atoms": "Zr6–O12", "group": "OH₂", "length_ang": 2.363, "bond_order": 0.28, "charge": -0.75, "hydrogen_bonds_accepted": 0, "angle_from_the_leaving_atom": 83}]}, {"point": "saddle 6", "what": "Between the two ends of its descents, H23 moves from O13 to O5 and H26 moves from O14 to O13.", "unstable_mode_per_cm": "399i", "that_mode_mostly_changes": ["O13–H23", "O5–H23", "O13–H26"], "free_energy_at_25_C_kJ_per_mol": {"ωB97M-V": -105.2, "PBE0-D3(BJ)": -81.3, "r²SCAN-D4": -112.5, "LC-ωPBE-D3(BJ)": -102.4, "ωB97M-V in C-PCM": -164.1}, "energy_without_thermal_terms_by_ωB97M-V_kJ_per_mol": -188.6, "centre": "Zr6", "centre's_charge": 1.78, "centre's_neighbours": [{"atoms": "Zr6–O5", "group": "OH(Zr), which leaves", "length_ang": 2.101, "bond_order": 0.58, "charge": -0.86, "hydrogen_bonds_accepted": 0}, {"atoms": "Zr6–O7", "group": "OH", "length_ang": 2.093, "bond_order": 0.62, "charge": -0.88, "hydrogen_bonds_accepted": 1, "angle_from_the_leaving_atom": 88}, {"atoms": "Zr6–O8", "group": "OH", "length_ang": 2.018, "bond_order": 0.82, "charge": -0.88, "hydrogen_bonds_accepted": 0, "angle_from_the_leaving_atom": 98}, {"atoms": "Zr6–O9", "group": "OH₂", "length_ang": 2.327, "bond_order": 0.29, "charge": -0.74, "hydrogen_bonds_accepted": 0, "angle_from_the_leaving_atom": 82}, {"atoms": "Zr6–F10", "group": "F", "length_ang": 2.03, "bond_order": 0.61, "charge": -0.62, "hydrogen_bonds_accepted": 0, "angle_from_the_leaving_atom": 92}, {"atoms": "Zr6–F11", "group": "F", "length_ang": 2.03, "bond_order": 0.61, "charge": -0.62, "hydrogen_bonds_accepted": 0, "angle_from_the_leaving_atom": 162}], "other_changing_bonds": [{"atoms": "O5–H23", "length_ang": 1.106, "bond_order": 0.53}, {"atoms": "O13–H23", "length_ang": 1.363, "bond_order": 0.31}, {"atoms": "O13–H26", "length_ang": 1.401, "bond_order": 0.28}, {"atoms": "O14–H26", "length_ang": 1.078, "bond_order": 0.57}]}, "intermediate 2", "saddle 3", "the products' complex"], "barrier_at_25_C_kJ_per_mol": {"ωB97M-V": 49.3, "PBE0-D3(BJ)": 47.8, "r²SCAN-D4": 42.8, "LC-ωPBE-D3(BJ)": 50.5, "ωB97M-V in C-PCM": 44.7}}, "other_minima": [{"point": "intermediate 5", "what": "an intermediate with the bond whole, and a new group other than water on the metal", "molecules": "Zr₂H₁₃O₁₀F + F⁻", "free_energy_at_25_C_kJ_per_mol": {"ωB97M-V": -69.0, "PBE0-D3(BJ)": -43.0, "r²SCAN-D4": -72.6, "LC-ωPBE-D3(BJ)": -62.6, "ωB97M-V in C-PCM": -117.2}, "energy_without_thermal_terms_by_ωB97M-V_kJ_per_mol": -160.8, "centre": "Zr6", "centre's_charge": 1.74, "centre's_neighbours": [{"atoms": "Zr6–O5", "group": "OH₂(Zr), which leaves", "length_ang": 2.371, "bond_order": 0.26, "charge": -0.73, "hydrogen_bonds_accepted": 0}, {"atoms": "Zr6–O7", "group": "OH₂", "length_ang": 2.299, "bond_order": 0.32, "charge": -0.75, "hydrogen_bonds_accepted": 0, "angle_from_the_leaving_atom": 82}, {"atoms": "Zr6–O8", "group": "OH", "length_ang": 2.016, "bond_order": 0.83, "charge": -0.89, "hydrogen_bonds_accepted": 0, "angle_from_the_leaving_atom": 84}, {"atoms": "Zr6–O9", "group": "OH", "length_ang": 2.095, "bond_order": 0.6, "charge": -0.87, "hydrogen_bonds_accepted": 1, "angle_from_the_leaving_atom": 81}, {"atoms": "Zr6–F10", "group": "F", "length_ang": 2.028, "bond_order": 0.6, "charge": -0.62, "hydrogen_bonds_accepted": 0, "angle_from_the_leaving_atom": 78}, {"atoms": "Zr6–O14", "group": "OH", "length_ang": 1.952, "bond_order": 1.0, "charge": -0.8, "hydrogen_bonds_accepted": 0, "angle_from_the_leaving_atom": 175}]}], "ways_into_side_wells": [{"from": "intermediate 1", "to": "intermediate 5", "point": "saddle 7", "what": "Between the two ends of its descents, H25 moves from O13 to O5 and H27 moves from F11 to O13.", "unstable_mode_per_cm": "500i", "that_mode_mostly_changes": ["O5–H25", "O13–H25"], "free_energy_at_25_C_kJ_per_mol": {"ωB97M-V": -39.3, "PBE0-D3(BJ)": -21.3, "r²SCAN-D4": -49.7, "LC-ωPBE-D3(BJ)": -34.5, "ωB97M-V in C-PCM": -75.6}, "energy_without_thermal_terms_by_ωB97M-V_kJ_per_mol": -133.0, "centre": "Zr6", "centre's_charge": 1.74, "centre's_neighbours": [{"atoms": "Zr6–O5", "group": "OH(Zr), which leaves", "length_ang": 2.347, "bond_order": 0.28, "charge": -0.77, "hydrogen_bonds_accepted": 1}, {"atoms": "Zr6–O7", "group": "OH₂", "length_ang": 2.344, "bond_order": 0.29, "charge": -0.74, "hydrogen_bonds_accepted": 0, "angle_from_the_leaving_atom": 85}, {"atoms": "Zr6–O8", "group": "OH", "length_ang": 2.05, "bond_order": 0.71, "charge": -0.89, "hydrogen_bonds_accepted": 1, "angle_from_the_leaving_atom": 83}, {"atoms": "Zr6–O9", "group": "OH", "length_ang": 1.996, "bond_order": 0.88, "charge": -0.88, "hydrogen_bonds_accepted": 0, "angle_from_the_leaving_atom": 88}, {"atoms": "Zr6–F10", "group": "F", "length_ang": 2.033, "bond_order": 0.59, "charge": -0.63, "hydrogen_bonds_accepted": 0, "angle_from_the_leaving_atom": 79}, {"atoms": "Zr6–O14", "group": "OH", "length_ang": 2.017, "bond_order": 0.84, "charge": -0.87, "hydrogen_bonds_accepted": 0, "angle_from_the_leaving_atom": 175}], "other_changing_bonds": [{"atoms": "O5–H25", "length_ang": 1.28, "bond_order": 0.35}, {"atoms": "F11–H27", "length_ang": 1.372, "bond_order": 0.23}, {"atoms": "O13–H25", "length_ang": 1.154, "bond_order": 0.48}, {"atoms": "O13–H27", "length_ang": 1.055, "bond_order": 0.6}]}], "net_reaction": {"about": "That bond's reaction with the neutral reagent, between separate molecules in the continuum with no explicit water, each at 1 mol/L but for water, which is pure. Against eight measured equilibria, ωB97M-V's net reactions are 28 kJ/mol (109%) too favourable for the four in which HF replaces a borate's OH, and 6 (47%) off on average for the rest. Against the NBS tables (Wagman et al., J. Phys. Chem. Ref. Data 11, Suppl. 2, 1982), ωB97M-V in SMD hydrates a lone HF 14 kJ/mol (43%) too weakly, and a water 4 kJ/mol (16%) too strongly, which by itself makes the side with HF too high.", "smiles": "F + [OH][Zr]([OH])([OH])[O][Zr]([OH])([OH])[OH] >> [OH][Zr]([OH])([OH])[F] + [OH][Zr]([OH])([OH])[OH]", "free_energy_at_25_C_kJ_per_mol": {"ωB97M-V": -51.7, "PBE0-D3(BJ)": -47.3, "r²SCAN-D4": -50.2, "LC-ωPBE-D3(BJ)": -54.2, "CCSD(T)": -39.8, "ωB97M-V in C-PCM": -50.4}, "energy_without_thermal_terms_by_ωB97M-V_kJ_per_mol": -27.8}, "other_saddles_or_held_points": {"about": "These are the structures' own B3LYP-D4 energies, with no thermal terms, above the reactants' complex. None is on the paths above.", "list": [{"between": ["the products' complex", "an intermediate with the bond whole, and a new group other than water on the metal"], "is_a_saddle": true, "energy_kJ_per_mol": -11.8, "changing_bonds_ang": ["O–Zr 2.93"]}, {"between": ["intermediate 2", "an intermediate with the bond whole, and a new group other than water on the metal"], "is_a_saddle": true, "energy_kJ_per_mol": -6.0, "changing_bonds_ang": ["Zr–O 2.48", "O–H 1.21", "O–H 1.21", "O–H 1.12", "O–H 1.32"]}, {"between": ["intermediate 3", "intermediate 1"], "is_a_saddle": true, "energy_kJ_per_mol": 12.4, "changing_bonds_ang": ["O–H 1.30", "F–H 1.30", "O–H 1.14", "O–H 1.09"]}, {"between": ["the products' complex", "intermediate 5"], "is_a_saddle": true, "energy_kJ_per_mol": 23.5, "changing_bonds_ang": ["O–Zr 3.39"]}]}, "starts_in_the_search": 8701, "series": ["M(OH)₃–OM(OH)₃, in which what changes is the element M", "Zr(OH)₃–OZr(OH)₃ with each etchant"], "structures_ang": {"the separate cluster": ["O -2.193 0.197 0.410", "Zr -0.830 1.626 0.613", "O -0.705 2.315 2.484", "O -1.152 3.175 -0.607", "O 0.803 0.642 0.095", "Zr 1.154 -1.198 -0.498", "O -0.678 -2.026 -0.481", "O 2.355 -2.143 0.782", "O 2.017 -1.304 -2.283", "H -1.859 -0.671 0.086", "H -0.730 1.782 3.292", "H -1.416 3.128 -1.537", "H -1.011 -2.685 -1.108", "H 2.250 -2.194 1.743", "H 1.997 -0.644 -2.992"], "the reactants' complex": ["O -0.080 3.300 -0.401", "Zr -0.543 1.350 -0.381", "O -1.351 -0.796 0.158", "O -1.344 1.128 -2.200", "O 1.229 0.498 -0.667", "Zr 1.893 -1.290 -1.178", "O -2.695 1.870 0.327", "O 3.804 -1.930 -1.013", "O 1.962 -1.077 -3.182", "F -0.176 -1.129 2.455", "F -2.415 2.387 2.725", "O 1.879 -1.692 1.106", "O -0.276 1.364 1.872", "O 0.277 -2.556 -1.164", "H 0.415 3.832 0.237", "H -0.911 -1.484 -0.408", "H -2.251 1.058 -2.527", "H -2.705 2.101 1.331", "H 4.408 -1.708 -0.291", "H 1.284 -0.667 -3.736", "H -3.367 1.184 0.189", "H 2.254 -2.526 1.425", "H -0.191 0.431 2.230", "H -1.074 1.783 2.340", "H 1.065 -1.493 1.679", "H -1.041 -1.025 1.078", "H -0.050 -2.912 -2.003"], "saddle 1": ["O -1.262 -0.860 2.294", "Zr 0.527 -1.538 1.015", "O 1.328 0.618 -1.800", "O -0.379 -3.310 0.982", "O -0.822 -0.774 -0.602", "Zr -0.924 1.107 -1.553", "O -0.188 2.874 -0.993", "O -0.992 0.923 -3.549", "O -2.888 1.384 -1.390", "F -1.546 1.473 1.532", "F 2.277 2.180 -0.021", "O 1.790 -1.910 2.527", "O 0.837 0.652 1.392", "O 1.869 -1.671 -0.523", "H -2.053 -1.417 2.226", "H -1.533 0.096 2.027", "H -1.265 -3.639 1.178", "H -1.657 -1.266 -0.626", "H -0.169 0.953 -4.059", "H -3.707 1.037 -1.765", "H 1.581 -0.286 -1.466", "H 1.466 1.237 0.853", "H -0.039 1.146 1.459", "H 0.703 2.881 -0.579", "H 2.404 -1.319 2.982", "H 1.830 1.242 -1.193", "H 2.810 -1.814 -0.348"], "intermediate 1": ["O -0.396 -1.273 -3.343", "Zr 0.486 -0.008 -2.038", "O 1.321 1.186 -3.410", "O 1.032 1.597 -0.455", "O -0.659 -0.802 -0.351", "Zr -0.026 -1.192 1.690", "O 1.453 0.286 1.773", "O -1.496 0.593 1.966", "O 0.040 -1.369 3.712", "F -1.673 -2.394 1.744", "F -1.373 2.437 0.217", "O 2.028 -1.094 -1.376", "O -1.435 1.296 -2.024", "O 1.320 -2.545 0.978", "H -0.830 -2.107 -3.115", "H 1.506 2.123 -3.546", "H 0.209 2.077 -0.176", "H 1.308 1.123 0.392", "H -1.497 1.010 2.840", "H -0.644 -1.778 4.260", "H -1.462 1.344 1.286", "H 1.918 -1.675 -0.591", "H -1.618 -0.754 -0.477", "H -1.510 1.944 -2.741", "H 1.418 0.970 2.457", "H 2.107 -2.802 1.481", "H -1.528 1.806 -1.153"], "saddle 2": ["O -1.258 1.736 2.451", "Zr -1.502 1.644 0.447", "O -1.621 1.059 -1.758", "O -3.494 1.896 0.261", "O 0.426 0.766 0.109", "Zr 1.425 -1.038 -0.687", "O 0.016 -2.121 0.395", "O 0.312 -0.491 -2.338", "O 2.798 -2.224 0.882", "F 1.929 -2.622 -1.837", "F 2.022 -0.128 1.909", "O -0.948 3.541 0.058", "O 3.153 -0.033 -1.002", "O -2.027 -0.589 0.794", "H 0.279 -1.052 -3.125", "H -0.893 0.416 -2.077", "H -4.174 1.439 -0.250", "H 0.216 -2.723 1.125", "H -1.370 0.996 3.064", "H 3.738 -2.236 0.644", "H -2.799 -0.953 0.337", "H 2.676 -1.458 1.534", "H 3.942 0.042 -0.449", "H -1.261 -1.245 0.656", "H -2.468 0.728 -2.091", "H -0.047 3.885 -0.016", "H 0.929 0.765 0.964"], "intermediate 2": ["O -0.939 0.981 2.065", "Zr 0.568 1.780 0.523", "O -1.132 1.243 -0.913", "O 1.873 2.118 2.011", "O 0.928 -0.344 0.378", "Zr -0.185 -2.230 0.011", "O -1.122 -4.018 -0.168", "O -1.470 -1.251 -1.342", "O -1.345 -1.500 1.590", "F 1.085 -2.431 -1.607", "F 1.266 -3.075 1.166", "O -0.413 3.537 0.587", "O 1.995 -0.102 -2.797", "O 1.831 2.079 -1.041", "H -1.359 -1.405 -2.292", "H -1.991 1.660 -0.749", "H 1.749 2.045 2.967", "H -0.910 -4.860 0.255", "H -1.775 1.463 2.149", "H -2.222 -1.860 1.783", "H 1.855 2.890 -1.568", "H -1.175 -0.007 1.925", "H 1.664 -0.897 -2.331", "H 1.920 0.635 -2.148", "H -1.311 0.253 -1.112", "H -1.265 3.805 0.217", "H 1.882 -0.508 0.443"], "saddle 3": ["O -0.849 0.990 1.871", "Zr 0.609 2.153 0.520", "O -0.739 1.359 -1.156", "O 1.760 2.541 2.126", "O 1.328 0.183 0.261", "Zr -0.061 -2.418 -0.348", "O -1.270 -3.941 0.303", "O -1.287 -1.131 -1.469", "O -0.859 -1.510 1.365", "F 0.101 -3.684 -1.938", "F 1.657 -2.951 0.574", "O -0.815 3.603 0.692", "O 1.611 -1.384 -1.700", "O 1.773 3.100 -0.825", "H -1.280 -1.252 -2.430", "H -1.548 1.861 -1.331", "H 1.691 2.217 3.034", "H -1.298 -4.711 -0.283", "H -1.761 1.308 1.944", "H -1.547 -1.980 1.857", "H 1.541 3.549 -1.648", "H -0.891 -0.020 1.688", "H 1.267 -1.050 -2.542", "H 1.671 -0.589 -1.079", "H -0.970 0.368 -1.271", "H -1.767 3.513 0.830", "H 1.931 -0.122 0.954"], "the products' complex": ["O -1.068 -1.806 -3.372", "Zr -1.208 -0.264 -2.059", "O -3.218 -0.497 -1.794", "O -1.034 1.466 -0.579", "O -1.184 -1.422 -0.110", "Zr 1.586 0.242 2.316", "O 0.949 0.091 4.230", "O -0.196 1.235 1.817", "O 0.801 -1.513 1.478", "F 3.262 -0.838 2.722", "F 2.690 1.934 2.526", "O 2.147 0.652 0.157", "O 0.884 -0.401 -1.763", "O -1.312 1.234 -3.413", "H -0.234 -2.133 -3.735", "H -3.695 -1.067 -1.177", "H 1.635 0.230 -0.640", "H 0.153 0.475 4.620", "H -0.911 1.369 2.455", "H 1.377 -2.257 1.254", "H 1.346 -1.210 -2.025", "H -0.735 2.328 -0.903", "H -1.987 -1.475 0.429", "H 2.437 1.537 -0.110", "H -0.702 1.374 0.390", "H -1.406 2.180 -3.241", "H -0.378 -1.463 0.529"], "saddle 4": ["O -1.220 -1.682 0.278", "Zr 1.012 -1.387 -0.294", "O 1.023 -3.010 1.388", "O 0.776 -2.827 -1.672", "O 0.429 0.263 -1.192", "Zr -0.907 1.736 -1.194", "O -1.323 2.377 -3.034", "O -2.417 0.380 -0.807", "O -1.681 3.109 0.089", "F 0.601 2.147 1.306", "F -0.712 -1.948 2.880", "O 0.964 -0.281 1.685", "O 1.049 3.026 -0.994", "O 3.009 -1.246 -0.379", "H -1.775 -0.911 -0.054", "H -1.311 -1.737 1.262", "H 0.037 -3.418 -1.865", "H -1.011 1.955 -3.848", "H -3.266 0.681 -0.454", "H -1.180 3.166 0.919", "H 0.791 -3.903 1.090", "H 1.123 2.832 -0.009", "H 0.919 3.984 -1.072", "H 0.311 -0.677 2.316", "H 0.786 0.719 1.583", "H 0.342 -2.750 2.095", "H 3.630 -0.597 -0.023"], "intermediate 3": ["O -3.732 0.899 -0.774", "Zr -2.320 0.649 0.667", "O -1.101 2.301 -0.482", "O -2.871 2.238 1.845", "O -1.054 -0.619 -0.313", "Zr 0.780 -0.756 -0.942", "O 1.605 -0.074 0.853", "O 1.354 -2.816 -0.095", "O 0.787 1.087 -1.854", "F 0.469 -1.892 -2.589", "F 3.641 -3.214 -0.921", "O -3.286 -0.804 1.697", "O 3.055 -0.876 -1.650", "O -0.511 0.699 2.121", "H -3.685 1.557 -1.480", "H -0.351 1.502 2.638", "H -2.340 2.778 2.445", "H 3.190 -0.751 -2.601", "H 1.349 -2.857 0.874", "H 1.588 1.565 -2.112", "H -0.334 1.948 -1.028", "H -3.899 -0.639 2.427", "H 2.309 -3.082 -0.393", "H 2.323 -0.499 1.340", "H -0.757 3.040 0.041", "H 3.413 -1.801 -1.429", "H 0.378 0.418 1.715"], "saddle 5": ["O 0.525 -0.905 -3.608", "Zr 0.738 0.238 -1.534", "O -1.531 -0.394 -1.493", "O 2.711 0.690 -1.775", "O 0.391 0.881 0.300", "Zr -0.099 0.417 2.202", "O -2.104 2.006 1.762", "O 0.372 2.157 3.143", "O -0.095 -1.892 1.430", "F -2.208 -0.388 0.942", "F -1.300 -0.344 3.659", "O 1.070 -1.737 -0.938", "O 1.682 -0.320 2.848", "O 0.106 1.777 -2.707", "H 1.029 -1.723 -3.746", "H -1.852 -0.421 -0.533", "H 3.412 0.204 -1.318", "H -2.579 2.231 2.577", "H 1.179 2.296 3.658", "H 0.387 -1.914 0.544", "H -1.738 -1.261 -1.874", "H -1.037 -1.937 1.180", "H -0.428 1.793 -3.512", "H 2.325 0.228 3.321", "H -2.574 1.229 1.378", "H 0.633 -0.382 -4.419", "H 0.986 -2.527 -1.489"], "intermediate 4": ["O 1.030 2.385 1.088", "Zr 0.248 1.678 -0.697", "O 1.789 -0.090 -0.476", "O -0.407 0.368 -2.504", "O -0.968 0.425 0.284", "Zr -1.067 -0.942 1.727", "O -2.649 -2.046 1.092", "O 0.425 -2.007 0.608", "O -1.063 3.150 -1.170", "F -0.562 -2.190 3.284", "F -2.169 0.177 3.029", "O 0.733 0.287 2.639", "O -0.487 -2.221 -1.905", "O 1.714 2.354 -1.963", "H 1.882 2.842 1.110", "H 2.219 -0.383 -1.292", "H 0.119 0.463 -3.313", "H -3.065 -1.948 0.225", "H 0.872 -2.773 0.993", "H -0.465 -0.616 -2.316", "H 1.357 -0.907 -0.063", "H -1.971 3.191 -0.837", "H 0.690 0.513 3.580", "H -1.392 -2.566 -1.874", "H 2.452 1.941 -2.428", "H -0.171 -2.228 -0.957", "H 0.905 1.143 2.136"], "saddle 6": ["O 0.589 2.500 -0.073", "Zr -1.109 1.314 -0.090", "O -0.421 0.552 1.974", "O -2.350 2.527 0.930", "O -0.108 -0.469 -0.660", "Zr 1.824 -1.271 -0.465", "O 1.759 -0.729 1.556", "O 1.291 -3.194 -0.161", "O 2.445 0.915 -0.963", "F 1.984 -1.587 -2.464", "F 3.840 -1.438 -0.301", "O -1.659 1.800 -1.964", "O -1.890 -2.078 -1.189", "O -2.760 -0.226 0.171", "H 0.902 2.882 0.760", "H 0.474 0.062 1.913", "H -2.990 2.395 1.642", "H -1.756 -2.885 -0.671", "H 1.059 -3.570 0.699", "H 3.323 1.199 -0.667", "H 1.782 1.602 -0.624", "H -1.390 1.365 -2.785", "H -0.832 -1.257 -0.938", "H 2.526 -0.557 2.117", "H -0.344 1.205 2.685", "H -2.525 -1.108 -0.402", "H -3.667 0.049 -0.031"], "intermediate 5": ["O 1.389 2.483 -1.024", "Zr 1.889 1.001 0.256", "O 1.656 -0.744 1.434", "O 1.527 -0.556 -1.370", "O -0.541 0.853 0.370", "Zr -2.085 -0.900 -0.031", "O -0.393 -2.146 0.901", "O -3.266 0.577 -0.730", "O -0.926 -1.070 -1.768", "F -2.408 -0.507 1.932", "F -1.379 2.645 -0.952", "O 3.853 0.947 -0.151", "O 1.834 2.135 1.937", "O -3.263 -2.439 -0.263", "H 0.465 2.749 -1.199", "H 1.705 -0.633 2.395", "H 1.942 -0.348 -2.220", "H -0.091 -2.867 0.328", "H -2.850 1.438 -0.933", "H 0.543 -0.787 -1.572", "H 0.455 -1.602 1.137", "H 4.504 0.308 0.171", "H -0.928 1.706 -0.220", "H 1.884 1.789 2.839", "H -0.717 1.085 1.298", "H -3.754 -3.266 -0.237", "H -1.047 -1.851 -2.328"], "saddle 7": ["O 1.612 0.640 1.468", "Zr 1.215 -1.319 1.496", "O 1.789 -2.491 -0.083", "O 2.627 -1.870 2.749", "O -0.447 -0.688 0.001", "Zr 0.087 0.461 -1.975", "O -2.055 1.394 -1.789", "O 0.499 1.981 -0.663", "O 1.826 -0.520 -1.993", "F -1.095 -1.020 -2.710", "F -1.980 2.813 0.337", "O -0.382 -1.912 2.603", "O -1.951 0.631 1.386", "O 0.363 1.439 -3.717", "H 1.254 1.190 0.727", "H 2.499 -3.139 0.033", "H 3.265 -2.276 3.344", "H -2.815 0.792 -1.786", "H -0.233 2.461 -0.229", "H 1.953 -1.293 -1.394", "H -2.158 2.004 -0.999", "H -0.244 -2.415 3.417", "H -0.953 -1.474 -0.262", "H -1.557 0.658 2.274", "H -1.248 0.005 0.719", "H 0.095 2.336 -3.957", "H -1.968 1.614 1.003"]}, "run_times": ["search by a learned potential (OrbMol-v2) plus a model of solvation (27 atoms): 583 s on 32 vCPUs (Intel Xeon).", "convergence of saddles, with the descents to their ends, by B3LYP-D4 in C-PCM water, in PySCF, 21 runs (27 atoms): 476 to 2,335 s each on 16 vCPUs (AMD EPYC, Intel Xeon).", "relaxation of the lowest candidates by B3LYP-D4 in C-PCM water, in PySCF, 14 runs (27 atoms): 244 to 1,042 s each on 16 vCPUs (AMD EPYC, Intel Xeon).", "search by a learned potential (OrbMol-v2) plus a model of solvation, 5 runs (12 to 27 atoms): 138 to 2,833 s each on 16 vCPUs (AMD EPYC, Intel Xeon).", "vibrations by B3LYP-D4 in C-PCM water, in PySCF, 14 runs (27 atoms): 667 to 978 s each on 32 vCPUs (AMD EPYC, Intel Xeon).", "def2-TZVPD single points in PySCF, in four functionals in SMD water, and in ωB97M-V also in C-PCM and a vacuum, 28 runs (27 atoms): 644 to 1,502 s each on 8 vCPUs (AMD EPYC, Intel Xeon).", "relaxation of the lowest candidates by B3LYP-D4 in C-PCM water, in PySCF (15 atoms): 233 s on 8 vCPUs (AMD EPYC).", "vibrations by B3LYP-D4 in C-PCM water, in PySCF (15 atoms): 340 s on 16 vCPUs (AMD EPYC).", "relaxation of the lowest candidates by B3LYP-D4 in C-PCM water, in PySCF, 7 runs (2 to 12 atoms): 12 to 136 s each on 4 vCPUs (AMD EPYC, Intel Xeon).", "vibrations by B3LYP-D4 in C-PCM water, in PySCF, 6 runs (2 to 12 atoms): 7 to 189 s each on 4 vCPUs (AMD EPYC, Intel Xeon).", "def2-TZVPD single points in PySCF, in four functionals in SMD water, and in ωB97M-V also in C-PCM and a vacuum, 6 runs (2 to 15 atoms): 11 to 511 s each on 4 vCPUs (AMD EPYC, Intel Xeon).", "search by a learned potential (OrbMol-v2) plus a model of solvation, 3 runs (2 to 9 atoms): 11 to 240 s each on 4 vCPUs (AMD EPYC)."]}